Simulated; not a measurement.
{"material": "P6₃/mmc Ta₃AlC₂(0001) on I4/mcm Zr₂Si(101)", "family": "joints between two conductors", "design": {"substrate": "Zr2Si", "film": "Ta3AlC2", "fit": 1}, "method": "One abrupt interface between two stoichiometric slabs in vacuum, at 0 K, with the film strained to the substrate. Indices are on the axes of each space group's standard setting. Each crystal was relaxed beforehand in r²SCAN+rVV10 in VASP. The learned potential PET-MAD ranked its faces and endings, and with D3 chose the arrangement, and but for magnetic metals and some other magnets set the film's thinning and inner displacements and each slab's far face, which DFT holds as they are. r²SCAN+rVV10 in our DFT code (PAW, 480 eV, dipole correction) relaxed up to 6 Å on each side of the interface, and the same atoms of each slab alone, for up to three pairs of endings. The values are those of the pair with the highest work of separation less the cost of its two cuts, which is the potential's less what the bare slabs gain in DFT.", "check_against_measurements": {"summary": "The works were compared with published values for 30 pairs. The 6 pairs of solid elements, whose values rest on estimated surface energies, were 0.27 J/m² off (root mean square), but the 24 of a metal on a carbide, nitride or boride, mostly measured as liquid drops and then raised by 28% (the median by which the solid metals' calculated surface energies exceed their liquids' measured surface tensions), were 1.3 J/m² too high on average, and their differences hardly beat predicting none (1.15 against 1.26 J/m²). The work functions of 41 faces, nearly all of elements, were 0.31 eV off, and 0.11 eV too low on average. Works between other compounds, and the distance, are unchecked. About a fifth of the library was added after this comparison: most of its magnets, ordered alloys and semimetals, every crystal of over 24 atoms, and those with Pr, Nd or a noble gas.", "properties": {"work of separation": {"bar": "missed, with an error in a change of 1.18 J/m², against a bar of 0.45 and 1.44 for predicting no change", "least_change_taken_as_resolved": "1.45 J/m²"}, "contact potential": {"bar": "missed, with an error in a change of 0.41 eV, against a bar of 0.30 and 0.82 for predicting no change", "least_change_taken_as_resolved": "0.45 eV"}}}, "warnings": ["Nothing tests how far the two crystals would react in time, or whether this interface could be grown. Other faces, endings or oxygen contents can give very different values."], "substrate": {"formula": "Zr2Si", "space_group": "I4/mcm", "lattice_lengths_A": [6.619, 6.619, 5.284], "face": "(101)", "cells_in_the_ending": 1, "outer_planes_before_relaxing": "Zr, Si at 0.4 Å, Zr at 0.8 Å, Zr at 2.1 Å", "on_the_relaxed_bare_face": "each element's outermost atom lies at a depth of 0.0 Å for Zr and 0.2 Å for Si", "bare_work_function_eV": 3.34}, "film": {"formula": "Ta3AlC2", "space_group": "P6_3/mmc", "lattice_lengths_A": [3.081, 3.081, 19.154], "face": "(0001)", "cells_in_the_ending": 1, "outer_planes_before_relaxing": "Ta, C at 1.3 Å, Ta at 2.6 Å", "on_the_relaxed_bare_face": "each element's outermost atom lies at a depth of 0.0 Å for Ta, 1.2 Å for C and 7.4 Å for Al", "note": "The lattice lengths are the unstrained crystal's, and the bare levels the strained film's.", "bare_work_function_eV": 5.06}, "fit": "7 cells of Ta₃AlC₂(0001) on 2 of Zr₂Si(101), with [1-100] along [1-1-1], in 56.1 Å² and 120 atoms; the film is strained by +0.8% and −3.3% in the plane and +1.2% along its normal", "values": {"work_of_separation_J_per_m2": 4.03, "shortest_distance_across_A": 2.63, "contact_potential_eV": 1.72}, "standard_errors": {}, "definitions": {"work_of_separation_J_per_m2": "The energy to part the interface into two relaxed slabs, with the film still strained.", "shortest_distance_across_A": "The shortest distance between an atom of the substrate and one of the film.", "contact_potential_eV": "The film's work function less the substrate's, on the bare faces that join."}, "search": ["the learned potential PET-MAD, with D3's dispersion, relaxed 32 placings of 2 pairs of endings, and has a work of separation of 4.50 J/m² for this one", "Zr₂Si ends, before relaxing and in one cell of its face, in Zr, Si at 0.4 Å, Zr at 0.8 Å, Zr at 2.1 Å", "Ta₃AlC₂ ends, before relaxing and in one cell of its face, in Ta, C at 1.3 Å, Ta at 2.6 Å"], "other_endings": ["in the same DFT with Ta₃AlC₂ ending in Al, Ta at 2.2 Å, which ranks 0.94 J/m² behind: contact potential +0.87 eV and work of separation 3.05 J/m², with a bare work function of 4.21 eV for Ta₃AlC₂ and Al–Si nearest across (its joined cell's furthest atom, of Al, moved 0.70 Å)"], "bonding": "shortest distance across 2.63 Å (Ta–Si, the film's atom first); contacts within 1.17 times their covalent radii and 0.7 Å of both atoms' shortest: Ta–Si 10.7 per nm² at 2.63–3.12 Å, Ta–Zr 17.8 per nm² at 2.67–3.48 Å", "structure": {"cell_A": [[5.375, 0.0, 0.0], [2.597, 10.431, 0.0], [0.0, 0.0, 43.2]], "symbols": "Zr Si Zr Zr Si Zr Zr Si Zr Zr Si Zr Zr Si Zr Zr Si Zr Zr Si Zr Zr Si Zr Zr Si Zr Zr Si Zr Zr Si Zr Zr Si Zr Al Ta C Ta C Ta Al Ta C Ta C Ta Al Ta C Ta C Ta Al Ta C Ta C Ta Al Ta C Ta C Ta Al Ta C Ta C Ta Al Ta C Ta C Ta Al Ta C Ta C Ta Al Ta C Ta C Ta Al Ta C Ta C Ta Al Ta C Ta C Ta Al Ta C Ta C Ta Al Ta C Ta C Ta Al Ta C Ta C Ta", "substrate_atoms": 36, "positions_from_the_learned_potential_A": [[5.77, 3.16, 6.58], [0.42, 0.39, 6.79], [3.12, 1.08, 7.28], [3.17, 3.78, 8.48], [5.85, 4.58, 8.9], [0.58, 1.79, 9.26], [3.15, 1.13, 10.58], [4.55, 3.56, 10.96], [1.86, 4.33, 11.34], [0.56, 1.77, 12.68], [3.24, 2.54, 13.06], [4.64, 4.94, 13.4], [1.79, 4.35, 14.76], [2.02, 1.48, 15.1], [4.65, 2.28, 15.53], [4.27, 5.02, 16.94], [0.79, 0.42, 17.32], [1.74, 3.06, 17.32], [7.07, 8.38, 6.58], [1.72, 5.6, 6.79], [4.42, 6.29, 7.28], [4.47, 9.0, 8.48], [7.15, 9.8, 8.9], [1.88, 7.01, 9.26], [4.45, 6.34, 10.58], [5.85, 8.77, 10.96], [3.16, 9.55, 11.34], [1.85, 6.97, 12.6], [4.54, 7.76, 12.99], [5.96, 10.18, 13.41], [3.16, 9.56, 14.69], [3.26, 6.74, 14.92], [5.91, 7.51, 15.4], [6.07, 10.09, 16.85], [6.83, 5.86, 17.4], [3.26, 8.06, 17.23], [6.36, 9.33, 36.62], [2.75, 9.34, 34.41], [4.6, 0.39, 33.14], [6.3, 9.33, 31.82], [2.71, 9.32, 30.5], [4.56, 0.38, 29.21], [6.25, 9.31, 26.97], [4.55, 0.38, 24.74], [2.7, 9.32, 23.44], [6.28, 9.32, 22.1], [4.55, 0.42, 20.79], [2.68, 9.4, 19.59], [1.06, 0.39, 36.62], [2.83, 0.4, 34.41], [1.9, 1.88, 33.14], [1.01, 0.39, 31.82], [2.78, 0.38, 30.5], [1.86, 1.87, 29.21], [0.95, 0.37, 26.97], [1.85, 1.87, 24.74], [2.77, 0.38, 23.45], [1.0, 0.37, 22.13], [1.86, 1.89, 20.84], [2.68, 0.44, 19.53], [1.04, 3.37, 36.62], [2.8, 3.38, 34.41], [1.88, 4.86, 33.14], [0.98, 3.37, 31.82], [2.76, 3.36, 30.5], [1.83, 4.85, 29.21], [0.92, 3.35, 26.97], [1.83, 4.85, 24.74], [2.77, 3.37, 23.46], [0.98, 3.35, 22.16], [1.92, 4.86, 20.88], [2.87, 3.37, 19.71], [3.74, 1.88, 36.62], [5.5, 1.89, 34.41], [4.58, 3.37, 33.14], [3.68, 1.88, 31.82], [5.46, 1.87, 30.5], [4.53, 3.36, 29.21], [3.62, 1.86, 26.97], [4.53, 3.36, 24.74], [5.46, 1.86, 23.46], [3.69, 1.87, 22.16], [4.62, 3.37, 20.86], [5.42, 1.89, 19.46], [6.39, 6.35, 36.62], [2.78, 6.36, 34.41], [7.23, 7.84, 33.14], [6.33, 6.35, 31.82], [2.73, 6.34, 30.5], [7.18, 7.83, 29.21], [6.27, 6.33, 26.97], [7.18, 7.83, 24.74], [2.75, 6.35, 23.46], [6.34, 6.37, 22.15], [7.21, 7.82, 20.78], [2.83, 6.33, 19.58], [3.71, 4.86, 36.62], [5.48, 4.87, 34.41], [4.55, 6.35, 33.14], [3.65, 4.86, 31.82], [5.43, 4.85, 30.5], [4.51, 6.34, 29.21], [3.6, 4.84, 26.97], [4.5, 6.34, 24.74], [5.45, 4.86, 23.48], [3.71, 4.88, 22.16], [4.62, 6.37, 20.78], [5.57, 4.85, 19.6], [3.69, 7.84, 36.62], [5.45, 7.85, 34.41], [4.53, 9.33, 33.14], [3.63, 7.84, 31.82], [5.41, 7.83, 30.5], [4.48, 9.32, 29.21], [3.57, 7.82, 26.97], [4.48, 9.32, 24.74], [5.4, 7.84, 23.45], [3.66, 7.84, 22.09], [4.52, 9.3, 20.74], [5.51, 7.8, 19.32]], "relaxed_positions_A": [[5.77, 3.16, 6.58], [0.42, 0.39, 6.79], [3.12, 1.08, 7.28], [3.17, 3.78, 8.48], [5.85, 4.58, 8.9], [0.58, 1.79, 9.26], [3.15, 1.13, 10.58], [4.55, 3.56, 10.96], [1.86, 4.33, 11.34], [0.55, 1.76, 12.68], [3.23, 2.52, 13.07], [4.63, 4.93, 13.41], [1.79, 4.32, 14.74], [2.01, 1.47, 15.08], [4.63, 2.26, 15.55], [4.23, 5.05, 16.94], [0.72, 0.39, 17.4], [1.68, 3.0, 17.32], [7.07, 8.38, 6.58], [1.72, 5.6, 6.79], [4.42, 6.29, 7.28], [4.47, 9.0, 8.48], [7.15, 9.8, 8.9], [1.88, 7.01, 9.26], [4.45, 6.34, 10.58], [5.85, 8.77, 10.96], [3.16, 9.55, 11.34], [1.81, 6.96, 12.61], [4.51, 7.74, 13.01], [5.94, 10.15, 13.4], [3.15, 9.55, 14.7], [3.23, 6.75, 14.94], [5.89, 7.52, 15.42], [6.01, 10.06, 16.84], [6.81, 5.82, 17.46], [3.28, 8.0, 17.28], [6.36, 9.34, 36.68], [2.76, 9.34, 34.47], [4.61, 0.39, 33.2], [6.31, 9.33, 31.88], [2.71, 9.33, 30.57], [4.56, 0.38, 29.28], [6.25, 9.32, 27.04], [4.56, 0.39, 24.8], [2.69, 9.33, 23.52], [6.28, 9.33, 22.17], [4.55, 0.41, 20.87], [2.69, 9.39, 19.64], [1.07, 0.4, 36.68], [2.83, 0.4, 34.47], [1.91, 1.88, 33.2], [1.01, 0.39, 31.88], [2.79, 0.39, 30.57], [1.86, 1.87, 29.28], [0.95, 0.38, 27.04], [1.86, 1.88, 24.8], [2.77, 0.38, 23.52], [0.99, 0.39, 22.21], [1.86, 1.89, 20.9], [2.69, 0.43, 19.58], [1.04, 3.38, 36.68], [2.81, 3.38, 34.47], [1.88, 4.86, 33.2], [0.98, 3.37, 31.88], [2.76, 3.37, 30.57], [1.83, 4.85, 29.28], [0.93, 3.36, 27.04], [1.83, 4.86, 24.8], [2.76, 3.37, 23.53], [0.98, 3.37, 22.2], [1.9, 4.87, 20.92], [2.84, 3.38, 19.69], [3.74, 1.89, 36.68], [5.51, 1.89, 34.47], [4.58, 3.37, 33.2], [3.68, 1.88, 31.88], [5.46, 1.88, 30.57], [4.53, 3.36, 29.28], [3.63, 1.87, 27.04], [4.53, 3.37, 24.8], [5.45, 1.87, 23.53], [3.67, 1.88, 22.21], [4.59, 3.37, 20.91], [5.43, 1.88, 19.56], [6.39, 6.36, 36.68], [2.78, 6.36, 34.47], [7.23, 7.84, 33.2], [6.33, 6.35, 31.88], [2.73, 6.35, 30.57], [7.18, 7.83, 29.28], [6.28, 6.34, 27.04], [7.18, 7.84, 24.8], [2.74, 6.35, 23.53], [6.33, 6.36, 22.21], [7.21, 7.84, 20.86], [2.81, 6.34, 19.64], [3.72, 4.87, 36.68], [5.48, 4.87, 34.47], [4.55, 6.35, 33.2], [3.66, 4.86, 31.88], [5.43, 4.86, 30.57], [4.51, 6.34, 29.28], [3.6, 4.85, 27.04], [4.51, 6.35, 24.8], [5.44, 4.86, 23.53], [3.67, 4.87, 22.22], [4.6, 6.37, 20.87], [5.53, 4.84, 19.65], [3.69, 7.85, 36.68], [5.46, 7.85, 34.47], [4.53, 9.33, 33.2], [3.63, 7.84, 31.88], [5.41, 7.84, 30.57], [4.48, 9.32, 29.28], [3.58, 7.83, 27.04], [4.48, 9.33, 24.8], [5.4, 7.85, 23.52], [3.63, 7.85, 22.18], [4.52, 9.32, 20.84], [5.49, 7.82, 19.46]], "largest_force_eV_per_A": 0.048}, "run_times": ["structure search with the learned potential PET-MAD and D3 (120 atoms): 104 s on 16 vCPUs (Intel Xeon).", "r²SCAN+rVV10 relaxation of a slab in our DFT code, 5 runs (36 to 120 atoms): 32 to 706 s each on 16 vCPUs (AMD EPYC, Intel Xeon).", "r²SCAN+rVV10 single point of a slab in our DFT code, 5 runs (36 to 120 atoms): 25 to 430 s each on 16 vCPUs (AMD EPYC, Intel Xeon)."]}